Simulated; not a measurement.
{"formula": "NH4CH2NS2", "space_group": "Pca2_1", "property": "electric field gradients and quadrupole couplings", "method": {"name": "r²SCAN+rVV10", "program": "dft", "known_error": "In our tests on 74 crystals, 83 quadrupole couplings of various elements lay typically 10% from the measured ones, and within 25% four times in five, though small ones can be far off."}, "notes": ["The gradients are for atoms at rest. Vzz is the tensor's principal value of largest size. A coupling is the size of eQVzz/h, for the isotope's tabulated quadrupole moment Q (Stone, IAEA, INDC(NDS)-0833, 2021). A site's number counts its element's sites in the structure's order.", "Our tests had no ²H, and no ¹⁴N in a molecule. Where water or a CH₃, NH₃ or NH₄ group turns, a measured coupling is an average, and can be far smaller.", "The remaining notes are on the crystal's structure and ground state.", "In a crystal of molecules, the gap in r²SCAN+rVV10 was typically 35 to 45% narrower than by G₀W₀ in our tests."], "values": {"sites": {"C": {"Vzz_1e21_V_per_m2": 3.21, "asymmetry": 0.15}, "H1": {"Vzz_1e21_V_per_m2": 2.61, "asymmetry": 0.01, "isotope": "2H", "quadrupole_coupling_size_MHz": 0.18, "highest_NQR_line_MHz": 0.135}, "H2": {"Vzz_1e21_V_per_m2": 2.76, "asymmetry": 0.01, "isotope": "2H", "quadrupole_coupling_size_MHz": 0.191, "highest_NQR_line_MHz": 0.144}, "H3": {"Vzz_1e21_V_per_m2": 2.78, "asymmetry": 0.02, "isotope": "2H", "quadrupole_coupling_size_MHz": 0.192, "highest_NQR_line_MHz": 0.145}, "H4": {"Vzz_1e21_V_per_m2": 3.56, "asymmetry": 0.16, "isotope": "2H", "quadrupole_coupling_size_MHz": 0.246, "highest_NQR_line_MHz": 0.194}, "H5": {"Vzz_1e21_V_per_m2": 2.66, "asymmetry": 0.01, "isotope": "2H", "quadrupole_coupling_size_MHz": 0.184, "highest_NQR_line_MHz": 0.138}, "H6": {"Vzz_1e21_V_per_m2": 3.44, "asymmetry": 0.17, "isotope": "2H", "quadrupole_coupling_size_MHz": 0.238, "highest_NQR_line_MHz": 0.188}, "N1": {"Vzz_1e21_V_per_m2": -6.65, "asymmetry": 0.27, "Vzz_axis": "at 90° to the line to its nearest atom, an H", "isotope": "14N", "quadrupole_coupling_size_MHz": 3.29, "highest_NQR_line_MHz": 2.69}, "N2": {"Vzz_1e21_V_per_m2": -0.27, "asymmetry": 0.32, "Vzz_axis": "at 51° to the line to its nearest atom, an H", "isotope": "14N", "quadrupole_coupling_size_MHz": 0.135, "highest_NQR_line_MHz": 0.112}, "S1": {"Vzz_1e21_V_per_m2": 20.2, "asymmetry": 0.48, "isotope": "33S", "quadrupole_coupling_size_MHz": 33.9, "highest_NQR_line_MHz": 17.6}, "S2": {"Vzz_1e21_V_per_m2": 20.4, "asymmetry": 0.61, "isotope": "33S", "quadrupole_coupling_size_MHz": 34.3, "highest_NQR_line_MHz": 18.2}}}, "structure": {"cell": {"a": 8.109, "b": 5.518, "c": 10.568}, "sites": [["C", "4a", 0.0868, 0.1336, 0], ["H", "4a", 0.1527, 0.5225, 0.3849], ["H", "4a", 0.1634, 0.5153, 0.2253], ["H", "4a", 0.1883, 0.38, 0.8121], ["H", "4a", 0.2063, 0.0583, 0.1661], ["H", "4a", 0.2011, 0.6863, 0.8122], ["H", "4a", 0.2443, 0.8557, 0.0445], ["N", "4a", 0.1858, 0.0071, 0.0754], ["N", "4a", 0.232, 0.5261, 0.3076], ["S", "4a", 0.0032, 0.3998, 0.0554], ["S", "4a", 0.0493, 0.0307, 0.8494]], "relaxed_in": "r²SCAN+rVV10", "starting_structure": "a calculated one from the Materials Project"}, "ground_state": {"method": "r²SCAN+rVV10", "program": "dft", "energy_above_hull_meV_per_atom": 28, "magnetic_order": "none"}, "notes_on_the_results": {"notes": ["By Löwdin's projections, N1's p orbital along the axis of Vzz holds 1.60 electrons, and the two across it 1.28 each on average; N2's p orbital along the axis of Vzz holds 1.41 electrons, and the two across it 1.40 each on average. These counts move charge from anions to cations, so they compare only between sites with like neighbours, and to about 0.03 electron. In our tests such counts followed large changes of a gradient, but not always those of about 10%."]}, "run_times": {"this_property": ["r²SCAN+rVV10 single point with electric field gradients (44 atoms, 90 k-points): 16 s on 16 vCPUs (Intel Xeon).", "r²SCAN+rVV10 single point (44 atoms, 90 k-points): 12 s on 16 vCPUs (AMD EPYC).", "Together these used 7.5 vCPU-minutes."]}}